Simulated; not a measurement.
{"title": "Self-diffusion of Si in ZrSi₂, by Si vacancies", "series": ["Guests in ZrSi₂, on the Si site"], "method": "Plane-wave PAW DFT in our DFT code, in a neutral periodic cell of the ideal crystal, of fixed size, at 0 K, with no zero-point energy or spin–orbit coupling. The learned potential PET-MAD-S 1.6 proposed starting structures, and gives none of the values. r²SCAN relaxed them with quicker settings: a 2×2×2 k-mesh, a smearing of 0.2 eV, coarser grids, larger cores for a host's late metals, and plane waves that fade out around 390 eV. r²SCAN's energies are single points at those structures, on a 5×5×5 mesh (interpolated from a coarser one) with that cutoff at 390 eV and a search for lower electronic and magnetic states, and are extrapolated from a smearing of 0.1 eV to none. PBEsol, RPBE and optB86b-vdW gave single points on the coarse mesh, with spin only where r²SCAN has moments and with those structures stretched to each one's own lattice, and take r²SCAN's correction for the mesh.", "search": "The potential found 37 forms and tried 123 paths between them. r²SCAN then made 19 relaxations, screened the saddles that could matter by single points, and made 11 climbing-image elastic bands, from bent starts. No saddle's vibrations were calculated. The search allows one vacancy, within 5.1 Å of the guest, and at most one host atom on a wrong site, so it leaves out clusters of vacancies. This is diffusion through the perfect lattice, while in a real film grain boundaries are often much faster.", "definitions": "The guest is one marked atom of the host's. The migration barrier is the highest saddle of the lowest path found on which the guest can travel without end, over the defect's lowest form. The activation energy also has the cost of making the vacancy. A removed host atom goes to a reservoir at either of two limits. Each is where the host meets that pure element (hexagonal close-packed Zr; diamond-cubic Si) or, if that comes first, where the other element's vacancies cost nothing. Each method has its own limits, which are named as in r²SCAN. These are outer bounds, which ignore antisites, the host's other compounds and any that the guest would form. A relaxation volume is by how much the defect would swell the crystal at a fixed shape (which the bulk modulus also assumes), and directions are on the conventional cell's three axes.", "known_errors": "Against measurements, the main method's activation energies with equilibrium vacancies, taken at a pure element's chemical potential or midway between the two and not at these records' narrower limits, were 51% off on average (2.25 eV, and at worst 101% too high, for Mo in MoSi₂) for 10 cases in TiC, ZrC, NbC, NiAl, MoSi₂, TiSi₂, CoSi₂ and TiN, and 9 were too high. That misses our mark for the values. The other functionals erred alike. The cell's size and the search's limits explain a part. The rest, which wasn't tested, is probably that real samples are off stoichiometry, and diffuse by clusters of defects or along boundaries. So diffusion in a real film may be many decades faster. The barrier wasn't checked apart from the other terms. In tests, a final mesh 1.6 times as dense moved 9 barriers by 0.01 eV on average (0.4% of their size, and 0.03 eV at most), and 21 vacancies' formation energies by 0.03 eV on average (1.4% of their size, and 0.13 eV at most). Cells of twice the size moved 14 barriers by 0.09 eV on average (3.0% of their size, and 0.39 eV at most), and 12 vacancies' formation energies by 0.07 eV on average (2.3% of their size, and 0.29 eV at most). VASP in our DFT code's place moved 7 barriers by 0.01 eV on average (0.3% of their size, and 0.02 eV at most), and 4 vacancies' formation energies by 0.01 eV on average (0.3% of their size, and 0.02 eV at most). The search can miss a lower path or form. Of 53 routes that a test searched again, twice as hard and with other potentials, 4 ended with a saddle or a resting form over 0.1 eV lower, and 2 with one that much higher, by up to 23% of the barrier. ", "host": {"name": "ZrSi₂", "structure": "ZrSi₂ type (C49)", "space_group": "Cmcm (63)", "r²SCAN lattice constants, Å": [3.688, 14.868, 3.666], "r²SCAN bulk modulus, GPa": 133, "supercell": "120 sites, at least 13.93 Å from their images", "formation energy, eV per atom": {"r²SCAN": -0.66, "PBEsol": -0.76, "RPBE": -0.63, "optB86b-vdW": -0.67}, "r²SCAN mean Bader charges, e": {"Zr": 1.44, "Si": -0.72}, "r²SCAN chemical potentials, in eV from the pure elements'": {"Zr-rich (where Si vacancies cost nothing)": {"Zr": -0.4, "Si": -0.79}, "Si-rich": {"Zr": -1.99, "Si": 0.0}}}, "values": {"migration barrier, eV": {"r²SCAN": 1.35, "PBEsol": 1.17, "RPBE": 1.17, "optB86b-vdW": 1.13}, "vacancy's formation energy, eV": {"against pure Si": {"r²SCAN": 0.79, "PBEsol": 1.18, "RPBE": 0.83, "optB86b-vdW": 1.02}, "Zr-rich (where Si vacancies cost nothing)": {"r²SCAN": 0.0, "PBEsol": 0.04, "RPBE": 0.0, "optB86b-vdW": 0.02}, "Si-rich": {"r²SCAN": 0.79, "PBEsol": 1.18, "RPBE": 0.83, "optB86b-vdW": 1.02}}, "activation energy with equilibrium vacancies, eV": {"Zr-rich (where Si vacancies cost nothing)": {"r²SCAN": 1.35, "PBEsol": 1.22, "RPBE": 1.17, "optB86b-vdW": 1.14}, "Si-rich": {"r²SCAN": 2.14, "PBEsol": 2.36, "RPBE": 2.0, "optB86b-vdW": 2.15}}, "directions": "That barrier is for travel along [0 0 1] or any equivalent. A vacancy that goes further than 5.1 Å from the guest wasn't tried, and might open more directions at that barrier.", "migration barrier in all three dimensions (an upper bound), eV": {"r²SCAN": 1.58, "PBEsol": 1.57, "RPBE": 1.49, "optB86b-vdW": 1.54}, "agreement": "r²SCAN, PBEsol, RPBE and optB86b-vdW put the migration barrier from 1.13 to 1.35 eV, a spread of 16% of r²SCAN's value."}, "rates": {"about": "Each is log₁₀ of a rate in s⁻¹, as ν exp(−E/kT) with that functional's energy. ν is 4.7 THz, the frequency in a sine-shaped well of the limiting hop's r²SCAN height, length and mass. That leaves out the entropy and the number of equivalent hops, which can add two or more decades, and an error of 0.1 eV is 0.75 decades at 400 °C.", "one vacancy's passages over the highest saddle": {"100 °C": {"r²SCAN": -5.6, "PBEsol": -3.2, "RPBE": -3.1, "optB86b-vdW": -2.6}, "400 °C": {"r²SCAN": 2.5, "PBEsol": 3.9, "RPBE": 3.9, "optB86b-vdW": 4.2}, "800 °C": {"r²SCAN": 6.3, "PBEsol": 7.2, "RPBE": 7.2, "optB86b-vdW": 7.4}}}, "the lowest form, in r²SCAN": {"form": "The guest is on a site of Si, 0.01 Å from its centre. Empty site: Si (4.4 Å from the guest).", "guest's nearest atoms' distances, Å": {"Si": [2.39, 2.39], "Zr": [2.71, 2.72, 2.72, 2.72, 2.96, 2.97]}, "guest's Bader charge, e": -0.89, "guest's Bader volume, Å³": 18.5, "guest's moment, μB": 0.0, "relaxation volume, Å³": -5.0, "atoms around the guest (x y z from it, Å)": "Si -0.05 1.52 1.84; Si 0.00 1.55 -1.83; Zr -1.87 -0.79 -1.80; Zr 1.84 -0.81 -1.82; Zr -1.83 -0.82 1.84; Zr 1.84 -0.80 1.84; Zr -1.83 2.33 -0.02; Zr 1.84 2.34 0.01; Si -0.01 -2.94 -1.82; Si -0.01 -2.94 1.84; Si 1.84 -2.96 0.01; Si -1.86 -2.95 0.01"}, "the highest saddle, in r²SCAN": {"on a hop in which": "an atom of Si moves 2.6 Å", "that atom's nearest atoms' distances, Å": {"Zr": [2.61, 2.62], "Si": [2.84, 2.85, 2.92, 2.92, 3.08, 3.15]}, "guest's nearest atoms' distances, Å": {"Si": [2.57, 2.61, 2.62, 2.85], "Zr": [2.81, 2.83, 2.83, 2.86]}, "guest's Bader charge, e": -0.59, "guest's Bader volume, Å³": 19.0, "guest's moment, μB": 0.0, "relaxation volume, Å³": -1.6, "atoms around the guest (x y z from it, Å)": "Si 1.84 -0.02 -1.80; Si -1.84 -0.01 1.85; Si 1.85 -0.03 1.85; Zr 0.05 -2.16 -1.80; Zr -1.77 2.21 0.09; Zr 1.87 2.13 0.03; Si -2.72 -0.05 -0.85; Zr 0.02 -2.17 1.87; Si 0.00 2.87 -1.80; Si -1.85 -2.88 0.01; Si 1.86 -2.96 0.03"}, "path": {"about": "Energies here are r²SCAN's with the quicker settings, over form A, which is the lowest with the final ones. These hops can be repeated without end, and each round advances the guest by 1.83 Å along [0 0 1] on average.", "forms": {"A": {"energy, eV": 0.0, "form": "The guest is on a site of Si, 0.01 Å from its centre. Empty site: Si (4.4 Å from the guest)."}, "B": {"energy, eV": 0.47, "form": "The guest is on a site of Si, 0.01 Å from its centre. Empty site: Si (2.6 Å from the guest)."}, "C": {"energy, eV": 0.47, "form": "The guest is on a site of Si, 0.02 Å from its centre. Empty site: Si (3.7 Å from the guest)."}}, "hops": [{"from": "B", "to": "C", "in which": "an atom of Si moves 2.6 Å", "top, eV": 1.35}, {"from": "C", "to": "B", "in which": "an atom of Si moves 2.6 Å", "top, eV": 1.35}, {"from": "B", "to": "B", "in which": "the guest moves 2.6 Å", "top, eV": 1.35}]}, "run_times": ["r²SCAN relaxation of the perfect supercell, in our DFT code (120 atoms): 83 s on 16 vCPUs (AMD EPYC).", "r²SCAN single points at the full cutoff, on the fine mesh with a search for lower electronic states, and on the coarse mesh, in our DFT code, 8 runs (119 to 120 atoms): 24 to 34 s each on one H100.", "single points in PBEsol, RPBE, optB86b-vdW, in our DFT code, 3 runs (119 to 120 atoms): 9 to 24 s each on one H100.", "relaxations of a reference crystal or molecule in each functional, in our DFT code, 6 runs (2 to 8 atoms): 5 to 55 s each on 8 vCPUs (AMD EPYC).", "a search for forms and paths with the learned potential PET-MAD-S 1.6, which only proposes structures (119 atoms): 1,042 s on 8 vCPUs (AMD EPYC).", "a stretch of the search for the lowest path, which is many r²SCAN relaxations and elastic bands, in our DFT code (119 atoms): 288 s on one H100.", "a search for single sites' forms with the learned potential PET-MAD-S 1.6, which only proposes structures (119 atoms): 481 s on 4 vCPUs (Intel Xeon).", "r²SCAN relaxations of one site, in our DFT code (119 atoms): 427 s on 8 vCPUs (AMD EPYC)."]}